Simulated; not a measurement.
{"formula": "PtV5Te12", "space_group": "Cm", "property": "Bader charges", "method": {"name": "r²SCAN+rVV10, with Bader's analysis of the density", "program": "our DFT code", "known_error": "In our tests on over 100 crystals, our DFT code's and VASP's mean charges of an element differed by 0.01 e in the median, and by about 0.3 e at most, in perchlorates, where our DFT code's match a calculation with all the electrons."}, "notes": ["Sites are numbered by element in the order of the structure's list, and are given only where an element's atoms differ by 0.05 e or more.", "A Bader charge is not an oxidation state: in a salt it's usually smaller, and in an alloy it also counts how the atoms share the space.", "Our own script averages the atoms' charges, and gives any maximum of the density on a bond between two like atoms of a non-metal or metalloid to those atoms.", "Electrons between the atoms, as in an electride, count as an atom's unless the density has a maximum there.", "The values leave out spin–orbit coupling.", "The remaining notes are on the crystal's structure and ground state.", "r²SCAN+rVV10 can give a metal moments that are too large, or that the real one lacks, and can choose the wrong order."], "caution": "The crystal's structure or ground state is in some doubt; see the notes after the results.", "values": {"mean_charges_e": {"Pt": -0.48, "V": 1.13, "Te": -0.43}, "charges_of_unlike_sites_e": {"Te1": -0.59, "Te2": -0.32, "Te3": -0.3, "Te4": -0.55, "Te5": -0.57, "Te6": -0.27, "Te7": -0.29, "Te8": -0.59}, "mean_basin_volumes_Å3": {"Pt": 20.1, "V": 11.5, "Te": 33.0}}, "structure": {"cell": {"a": 6.502, "b": 11.151, "c": 13.225, "beta": 99.38}, "sites": [["Pt", "2a", 0, 0, 0], ["V", "2a", 0.4471, 0, 0.5011], ["V", "4b", 0.443, 0.1422, 0.9984], ["V", "4b", 0.4989, 0.3321, 0.4964], ["Te", "2a", 0.1015, 0, 0.3647], ["Te", "2a", 0.2454, 0, 0.8547], ["Te", "2a", 0.7018, 0, 0.1239], ["Te", "2a", 0.8408, 0, 0.6133], ["Te", "4b", 0.1123, 0.339, 0.3751], ["Te", "4b", 0.1672, 0.1801, 0.1228], ["Te", "4b", 0.2642, 0.3332, 0.8864], ["Te", "4b", 0.3612, 0.1715, 0.6291]], "relaxed_in": "r²SCAN+rVV10", "starting_structure": "a calculated one from the Alexandria database"}, "ground_state": {"method": "r²SCAN+rVV10", "program": "our DFT code", "energy_above_hull_meV_per_atom": 107, "magnetic_order": "ferromagnetic", "kind_of_order_is_decided_in_this_method": false}, "notes_on_the_results": {"notes": ["The remaining notes are on the crystal's structure and ground state.", "The crystal's relaxation began in space group C2/m with 18 atoms in the primitive cell, and didn't keep that symmetry.", "The magnetic order is undecided, since the lowest states are too close to rank with confidence."]}, "run_times": {"this_property": ["Our DFT code, r²SCAN+rVV10 single point with Bader charges (36 atoms, 128 k-points, spin-polarised): 21 min on 16 vCPUs (Intel Xeon)."]}}